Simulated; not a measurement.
{"formula": "C15H15NO3", "space_group": "P2_1", "property": "relaxed structure and formation energy", "method": {"name": "r²SCAN+rVV10", "program": "dft", "known_error": "On molecular and organic crystals with hydrogen in our tests, none with a Hubbard U, it put 14 formation energies 0.1 eV per atom below their measured enthalpies, and made volumes 5% too small, on average. Its competing phases and elements may have used any of our builds. Put on one zero, their energies agreed within 0.13 meV per atom in nine of ten, but about one magnetic run in fifty ended in another state."}, "notes": ["The hull is built from a list of measured and predicted phases of these elements, in the same method. Most of those were relaxed by a learned potential and then loosely by DFT, which in a few left the potential's cell as it was.", "The formation energy leaves out zero-point energy, which matters with so much hydrogen.", "The cohesive energy is relative to free atoms, and not to free molecules.", "An organic compound can lie far above the hull and still keep, since its bonds change only over high barriers.", "The groups are judged by their atoms' distances, and leave out bonds to metals.", "A label such as C1 counts that element's sites, in the structure's order.", "The formation energy is relative to graphite, H₂ molecules, O₂ molecules and N₂ molecules.", "Our list of phases has no other structure of this formula, so none was compared.", "In a crystal of molecules, the gap in r²SCAN+rVV10 was typically 35 to 45% narrower than by G₀W₀ in our tests."], "values": {"formation_energy_eV_per_atom": -0.18, "energy_above_hull_meV_per_atom": 204, "cohesive_energy_eV_per_atom": 5.0, "band_gap_eV": 3.95, "gap_is_direct": false, "least_direct_gap_eV": 3.99, "density_g_per_cm3": 1.41, "volume_Å3_per_atom": 8.93, "magnetic_order": "none", "covalent_groups_of_non_metals_per_formula_unit": {"C15H15NO3": 1}, "dimensions_of_bonding": 0, "is_polar": true, "nearest_neighbours_Å": {"C–H": 1.08, "C–O": 1.22, "C–N": 1.36, "C–C": 1.39}, "neighbours": {"C1, C3, C6, C8 and C11": "1 H at 1.08 to 1.09 Å and 2 C at 1.39 to 1.40 Å (C–C–C 120 to 121°)", "C2": "3 C (1 at 1.39, 1 at 1.40 and 1 at 1.51 Å)", "C4": "1 O at 1.22 Å and 2 C at 1.49 and 1.51 Å", "C5, C10 and C14": "2 H at 1.08 to 1.10 Å (107 to 116° apart) and 2 C at 1.48 to 1.53 Å (C–C–C 61 to 106°)", "C7": "1 H at 1.09 Å, 1 N at 1.47 Å and 2 C at 1.51 and 1.54 Å", "C9": "1 N at 1.41 Å and 3 C (1 at 1.49 and 2 at 1.52 Å)", "C12": "2 H at 1.09 Å (110° apart), 1 O at 1.45 Å and 1 C at 1.54 Å (O–C–C 106°)", "C13": "2 O at 1.22 and 1.35 Å and 1 N at 1.36 Å", "C15": "1 H at 1.08 Å and 3 C (1 at 1.48 and 2 at 1.52 Å)", "H1, H2, H3, H4, H5, H6, H7, H8, H9, H10, H11, H12, H13, H14 and H15": "1 C at 1.08 to 1.10 Å", "O1 and O3": "1 C at 1.22 Å", "O2": "2 C at 1.35 and 1.45 Å (109° apart)", "N": "3 C (1 at 1.36, 1 at 1.41 and 1 at 1.47 Å)"}, "lowest_mixture_of_other_formulas": [{"formula": "C", "share_of_atoms": 0.397}, {"formula": "CH4", "space_group": "I-43m", "share_of_atoms": 0.221, "formation_energy_eV_per_atom": -0.258, "structure_is_from": "the Materials Project"}, {"formula": "NH3·H2O", "space_group": "Pbca", "share_of_atoms": 0.206, "formation_energy_eV_per_atom": -0.675}, {"formula": "H2O", "space_group": "R-3", "share_of_atoms": 0.176, "formation_energy_eV_per_atom": -1.067, "structure_is_from": "the Materials Project"}], "energy_above_that_mixture_meV_per_atom": 204}, "structure": {"cell": {"a": 8.108, "b": 5.946, "c": 12.734, "beta": 98.41}, "sites": [["C", "2a", 0.042, 0, 0.2039], ["C", "2a", 0.0294, 0.6996, 0.838], ["C", "2a", 0.0732, 0.3702, 0.1327], ["C", "2a", 0.1147, 0.0149, 0.6028], ["C", "2a", 0.1584, 0.0482, 0.4922], ["C", "2a", 0.2139, 0.9691, 0.216], ["C", "2a", 0.2162, 0.7254, 0.8509], ["C", "2a", 0.2446, 0.3394, 0.1444], ["C", "2a", 0.2466, 0.874, 0.6648], ["C", "2a", 0.2906, 0.6606, 0.609], ["C", "2a", 0.3151, 0.1384, 0.1855], ["C", "2a", 0.2961, 0.8307, 0.9568], ["C", "2a", 0.3377, 0.0771, 0.8257], ["C", "2a", 0.3474, 0.0123, 0.5032], ["C", "2a", 0.3915, 0.8663, 0.601], ["H", "2a", 0.019, 0.5275, 0.1007], ["H", "2a", 0.0368, 0.3676, 0.7723], ["H", "2a", 0.0904, 0.9228, 0.4395], ["H", "2a", 0.1186, 0.2133, 0.4611], ["H", "2a", 0.2046, 0.6066, 0.5403], ["H", "2a", 0.21, 0.8431, 0.0146], ["H", "2a", 0.2681, 0.8119, 0.2476], ["H", "2a", 0.2715, 0.5611, 0.8399], ["H", "2a", 0.3237, 0.4719, 0.1209], ["H", "2a", 0.3428, 0.5276, 0.6619], ["H", "2a", 0.3857, 0.9378, 0.4322], ["H", "2a", 0.4091, 0.7424, 0.9912], ["H", "2a", 0.4114, 0.1733, 0.517], ["H", "2a", 0.4482, 0.1105, 0.192], ["H", "2a", 0.4836, 0.3718, 0.3551], ["O", "2a", -0.0043, 0.0949, 0.6375], ["O", "2a", 0.3436, 0.0574, 0.9318], ["O", "2a", 0.386, 0.244, 0.7841], ["N", "2a", 0.2732, 0.887, 0.7768]], "relaxed_in": "r²SCAN+rVV10", "before_relaxation": {"source": "a measured one from the Crystallography Open Database", "space_group": "P2_1", "cell": {"a": 8.293, "b": 6.049, "c": 12.923, "beta": 98.62}, "sites": [["C", "2a", 0.0292, 0, 0.2029], ["C", "2a", 0.0387, 0.6971, 0.8365], ["C", "2a", 0.0624, 0.3622, 0.1357], ["C", "2a", 0.1214, 0.0108, 0.6028], ["C", "2a", 0.1637, 0.0403, 0.4939], ["C", "2a", 0.1968, 0.9666, 0.2141], ["C", "2a", 0.2221, 0.7263, 0.8489], ["C", "2a", 0.2299, 0.3274, 0.1466], ["C", "2a", 0.2501, 0.874, 0.6656], ["C", "2a", 0.2913, 0.6611, 0.6126], ["C", "2a", 0.2961, 0.1301, 0.1852], ["C", "2a", 0.2996, 0.8293, 0.9538], ["C", "2a", 0.3446, 0.0711, 0.8248], ["C", "2a", 0.3478, 0.0013, 0.5047], ["C", "2a", 0.3909, 0.8608, 0.6026], ["H", "2a", 0.0174, 0.499, 0.1092], ["H", "2a", 0.0393, 0.3863, 0.7774], ["H", "2a", 0.104, 0.932, 0.445], ["H", "2a", 0.1357, 0.1913, 0.4676], ["H", "2a", 0.2162, 0.6121, 0.55], ["H", "2a", 0.2186, 0.8383, 0.0026], ["H", "2a", 0.2425, 0.8311, 0.2417], ["H", "2a", 0.2746, 0.5804, 0.8394], ["H", "2a", 0.299, 0.4406, 0.1273], ["H", "2a", 0.3417, 0.54, 0.6578], ["H", "2a", 0.3758, 0.9228, 0.4426], ["H", "2a", 0.3929, 0.7386, 0.9865], ["H", "2a", 0.4075, 0.1435, 0.5123], ["H", "2a", 0.4105, 0.1068, 0.1918], ["H", "2a", 0.495, 0.3657, 0.3592], ["O", "2a", 0.0055, 0.0907, 0.6361], ["O", "2a", 0.3541, 0.0479, 0.93], ["O", "2a", 0.3928, 0.2339, 0.7853], ["N", "2a", 0.2755, 0.8886, 0.7765]]}}, "measured": ["Measured at 173 K: a = 8.293 Å, b = 6.049 Å, c = 12.923 Å and β = 98.62° (Li et al., New journal of chemistry = Nouveau journal de chimie, 2010; COD 7053467). The relaxed volume is 5.2% smaller. In the measured cell, the relaxed fractional coordinates put every atom but H within 0.16 Å of its measured place, and every H within 0.32 Å. A measured place of H is often rough, above all where it was found with X-rays, which hardly see H and put it too near the atom that it is bonded to."], "notes_on_the_results": {"notes": ["DFT reaches this structure both by itself and after a learned potential has taken the relaxation's first steps. No distortion of lower symmetry was looked for, except any that an order of spins or orbitals brings, so the crystal may be unstable against one.", "Its volume ends 5% smaller than in the measured structure from which it began. The calculation leaves out thermal and zero-point expansion.", "The strongest bonds, judged by their lengths, form separate C₁₅H₁₅O₃N groups, and the shortest contact between those is H–O at 2.25 Å. Between atoms other than H it is C–O at 3.19 Å.", "No moments survive from a start with parallel spins.", "The band gap is indirect, from the zone-boundary point k = (0.5, 0, 0) to a point near k = (0, 0.31, 0.46). The least direct gap lies at a point near k = (0.1, 0, 0.18). Here k is in the reciprocal axes of the conventional cell."]}, "run_times": {"relaxation_and_ground_state": ["The learned potential PET-MAD, first guess at the structure, which DFT may not use (68 atoms): 73 s on 4 vCPUs (AMD EPYC).", "r²SCAN+rVV10 single point, 2 runs (68 atoms, 18 k-points, spin-polarised): 18 to 19 s each on 16 vCPUs (AMD EPYC).", "r²SCAN+rVV10 relaxation, 4 runs (68 atoms): from 18 s (12 k-points, 11 steps) to 56 s (18 k-points, 13 steps) on 16 vCPUs, summing to 2.4 min.", "r²SCAN+rVV10 single point with band energies, 3 runs (68 atoms, 18 k-points): from 20 s (bands at 14 k-points) to 45 s (bands at 89 k-points) on 16 vCPUs (AMD EPYC), summing to 99 s.", "Together these used 79 vCPU-minutes."]}}